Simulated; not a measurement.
{"formula": "Li7TaO6", "space_group": "R3", "property": "second-order optical susceptibility", "method": {"name": "r²SCAN perturbation theory to third order, for the electrons at low frequency with the ions held", "program": "The DFT code, with our own scripts for the figures over directions", "known_error": "In our tests on 17 crystals with gaps over 1.5 eV in r²SCAN, a main entry was typically 15% from the one measured with infrared light and at worst 3 times it, in NaNO₂, and small entries were far rougher."}, "notes": ["The response has local fields but no excitons, and keeps r²SCAN's own gap, which is about 5.1 eV on its k-mesh, though a mesh can miss the band edges.", "d is half of χ⁽²⁾, in Voigt's notation with x along a and z along c. Symmetry, and Kleinman's at low frequency, gives the entries that aren't listed, and all change sign in the inverted crystal.", "A powder's d is Kurtz and Perry's root mean square over orientations, which ignores phase matching. The largest d is a size, without its sign.", "Miller's ratio is the powder's d over the cube of the mean linear susceptibility.", "The values leave out spin–orbit coupling.", "The remaining notes are on the crystal's structure and ground state.", "In a wide-gap oxide of Ti, V, Nb, Ta, Mo or W, the gap in r²SCAN is typically 0 to 15% below the measured edge of absorption, by our tests."], "caution": "Some of these results are doubtful; see the notes after them.", "structure": {"cell": {"a": 5.516, "c": 14.576}, "sites": [["Li", "3a", 0, 0, 0], ["Li", "9b", 0.0061, 0.3893, 0.4619], ["Li", "9b", 0.0161, 0.729, 0.5641], ["Ta", "3a", 0, 0, 0.3476], ["O", "9b", 0.0487, 0.6766, 0.095], ["O", "9b", 0.0556, 0.3538, 0.9322]], "relaxed_in": "r²SCAN", "starting_structure": "a calculated one from the Materials Project"}, "values": {"powder_d_pm_per_V": 0.74, "largest_d_with_pump_and_harmonic_polarised_alike_pm_per_V": 1.08, "light_polarised_for_that_d": "at θ = 81° from z and φ = 32° from x", "d_pm_per_V": {"d22": -1.04, "d31": 0.17, "d11": -0.12, "d33": -0.1}, "refractive_indices_for_light_polarised": {"across c": 1.786, "along c": 1.824}, "miller_ratio_pm_per_V": 0.066}, "ground_state": {"method": "r²SCAN", "program": "dft", "energy_above_hull_meV_per_atom": 35, "magnetic_order": "none"}, "notes_on_the_results": {"notes": ["The k-points, the basis and the real-space grids leave an error of up to about 8% of the largest entry of χ⁽²⁾. That is the program's own bound, whose part from the k-points was 2 to 25 times the true error in our tests."]}, "run_times": {"this_property": ["r²SCAN DFPT Raman tensors and χ⁽²⁾ with their ground state (14 atoms, 3×3×3 k-mesh, 4×4×4 k-mesh for the field's response in a reduced basis): 4.5 min on 16 vCPUs (Intel Xeon)."]}}